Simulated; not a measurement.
{"formula": "AgPS", "space_group": "Pnma", "property": "lattice thermal conductivity", "of": {"temperature_K": 300}, "method": {"name": "harmonic phonons by finite displacements in r²SCAN", "program": "Our DFT code for the forces and phonopy 4.13 for the interpolation, with our own scripts for the force constants and sums", "known_error": "In our tests of r²SCAN, 11 of 136 crystals with a measured structure had an imaginary mode, and in 7 crystals whose lowest mode was at 20i to 73i cm⁻¹, VASP's lay within 9 cm⁻¹ of it."}, "notes": ["Wavevectors q are in the reciprocal axes of the conventional cell.", "The remaining notes are on the crystal's structure and ground state.", "r²SCAN puts Cu's and Ag's filled d levels too high, so such a compound's gap is typically 0.6 to 1.1 eV too narrow, and can close."], "values": {"conductivity_W_per_m_K": null}, "structure": {"cell": {"a": 11.992, "b": 3.541, "c": 5.878}, "sites": [["Ag", "4c", 0.1468, 0.25, 0.0913], ["P", "4c", 0.0013, 0.25, 0.3739], ["S", "4c", 0.3428, 0.25, 0.2666]], "relaxed_in": "r²SCAN", "starting_structure": "a calculated one from the Alexandria database"}, "ground_state": {"method": "r²SCAN", "program": "our DFT code", "energy_above_hull_meV_per_atom": 35, "magnetic_order": "none"}, "notes_on_the_results": {"notes": ["No conductivity was calculated, since the Boltzmann equation needs every phonon to be real.", "There are imaginary modes at 2 of the 8 wavevectors that were calculated. The lowest calculated mode is 29i cm⁻¹ at q = (1/2, 0, 1/2). It has 58% of its kinetic energy on Ag, 22% on S and 20% on P, and moves the atoms mostly along b. So the crystal would distort at 0 K, unless zero-point motion prevents it. Heat can make such a structure stable, which harmonic phonons can't show."]}, "run_times": {"this_property": ["Our DFT code, r²SCAN single point (12 atoms, 240 k-points): 23 s on 4 vCPUs (AMD EPYC).", "Our DFT code, r²SCAN single point, 50 runs: from 17 s (12 atoms, 240 k-points) to 47 s (24 atoms, 120 k-points) on 16 vCPUs (AMD EPYC), summing to 28 min.", "Our DFT code, r²SCAN DFPT permittivity and Born charges with their ground state (12 atoms, 160 k-points, further k-points of its own for the field's response): 6 s on one H100 GPU.", "phonopy, phonon spectrum and thermal properties from given force constants (12 atoms): 3 s on 4 vCPUs (AMD EPYC).", "phonopy, phonon density of states from given force constants (12 atoms): 2 s on 4 vCPUs (AMD EPYC).", "Together these used 7.6 vCPU-hours and 6 s of an H100."]}}